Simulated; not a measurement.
{"formula": "NaBa2AcTe4", "space_group": "P2/m", "property": "effective masses", "method": {"name": "r²SCAN+rVV10 without spin–orbit coupling or phonons, as the bare bands' conductivity masses, averaged over each edge's carriers at 300 K", "program": "The DFT code and BoltzTraP2 26.3.1", "known_error": "In our tests against HSE06 with spin–orbit coupling, r²SCAN's mean masses were 8% off for the electrons of 12 semiconductors and 13% off for the holes of nine, which were mostly too light."}, "notes": ["A carrier's mass is the harmonic mean over directions.", "The distance to the next band is the least at one k-point, among the states within 0.1 eV of the edge.", "Spin–orbit coupling on its heavy atoms can change the masses markedly.", "The remaining notes are on the crystal's structure and ground state.", "The gap in r²SCAN+rVV10 is typically 20 to 30% too narrow, by our tests.", "With spin–orbit coupling a gap in r²SCAN+rVV10 is usually too narrow, so it needn't be nearer the real one than the gap without."], "values": {"electron_mass_mₑ": 0.42, "electron_masses_by_direction_mₑ": {"along b": 0.28, "along [101]": 0.3, "along [10−1]": 3.0}, "electron_density_of_states_mass_mₑ": 0.61, "effective_density_of_conduction_states_at_300_K_per_cm3": 1.2e+19, "conduction_bottom_at": "Γ", "distance_to_the_next_conduction_band_eV": 1.59, "hole_mass_mₑ": 1.1, "hole_masses_by_direction_mₑ": {"at 3° from [101]": 0.71, "along b": 1.3, "at 2° from [10−1]": 1.9}, "hole_density_of_states_mass_mₑ": 2.1, "effective_density_of_valence_states_at_300_K_per_cm3": 7.6e+19, "valence_top_at": "Γ", "distance_to_the_next_valence_band_eV": 0.0}, "structure": {"cell": {"a": 8.303, "b": 4.856, "c": 8.353, "beta": 109.06}, "sites": [["Na", "1a", 0, 0, 0], ["Ba", "1f", 0, 0.5, 0.5], ["Ba", "1g", 0.5, 0, 0.5], ["Ac", "1e", 0.5, 0.5, 0], ["Te", "2m", 0.2544, 0, 0.7658], ["Te", "2n", 0.2491, 0.5, 0.2369]], "relaxed_in": "r²SCAN+rVV10", "starting_structure": "a calculated one from the Alexandria database"}, "ground_state": {"method": "r²SCAN+rVV10", "program": "dft", "energy_above_hull_meV_per_atom": 29, "magnetic_order": "none"}, "run_times": {"this_property": ["r²SCAN+rVV10 single point with band energies, 6 runs (8 atoms, 32 k-points): from 11 s (bands at 52 k-points) to 56 s (bands at 320 k-points) on 16 vCPUs, summing to 3.1 min.", "r²SCAN+rVV10 single point with band energies (8 atoms, 32 k-points, bands at 1 k-point): 32 s on 4 vCPUs (Intel Xeon).", "BoltzTraP2, band interpolation and Boltzmann transport (8 atoms, 5 bands, 820 irreducible k-points): 24 s on 4 vCPUs (AMD EPYC).", "Together these used 53 vCPU-minutes."]}}